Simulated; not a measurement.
{"formula": "Y2Ni5Cu5", "space_group": "Pmmm", "property": "orbital make-up of the electronic states", "method": {"name": "r²SCAN, with Löwdin's projections of the states", "program": "our DFT code", "known_error": "In our tests on 61 crystals, our DFT code and VASP agreed within 0.05 eV on a centre and 1 point on a share nine times in ten, but another choice of orbitals often changes a share by 10 to 60% of itself, and typically moves a centre by 0.1 eV, or by 0.3 for an early metal's d and 0.7 for a metal's p."}, "notes": ["Our DFT code projects the states on free atoms' orbitals, made orthogonal by Löwdin's method, and our own script averages over energy, so counts and shares are approximate.", "A shell's centre is the mean energy of the middle 80% of its filled states, over all its element's atoms, and its marks are the means around their 10% and 90% points. Its count includes its share of the bonds, so a formally empty shell has one too.", "Energies are from the Fermi level, and states are counted down to −12 eV, or −17 for Y 4d. A shell may have gaps between its marks, so its centre is a mean and needn't be a level. Weight in a distant band can pull a mark far out, and the centre too.", "Densities of states are of both spins, and are converged to about 5%, except beside narrow peaks and in dips. Those at the Fermi level are averaged over about 0.1 eV, so beside a steep edge they take in its tail.", "The rest of the states lies in shells that aren't named, such as most elements' outer s, or in no orbital, as between the atoms. Most metals' empty p shells aren't projected on, so their neighbours' counts and shares take in part of that weight.", "The d shell of Y is wide enough to take in part of the neighbours' states, so its weight in the filled states and at the Fermi level can be too high."], "values": {"filled_shells": {"Y 4d": {"electrons_per_atom": 2.2, "centre_eV": -2.93, "lower_mark_eV": -5.4, "upper_mark_eV": -0.8}, "Ni 3d": {"electrons_per_atom": 8.9, "centre_eV": -1.65, "lower_mark_eV": -3.5, "upper_mark_eV": -0.5}, "Cu 3d": {"electrons_per_atom": 9.7, "centre_eV": -3.36, "lower_mark_eV": -4.4, "upper_mark_eV": -1.8}}, "states_at_the_fermi_level_per_eV_per_atom": 0.56, "mean_states_per_eV_per_atom_in_ranges_from_the_fermi_level": {"−1.5 to 0 eV": 1.56, "−0.3 to 0 eV": 0.69, "0 to 0.3 eV": 0.45, "0 to 1.5 eV": 0.55}, "shares_at_the_fermi_level_percent": {"Ni 3d": 54, "Y 4d": 14, "Cu 3d": 8, "the rest": 24}, "states_at_the_fermi_level_per_eV_per_atom_of_its_element": {"Y 4d": 0.46, "Ni 3d": 0.72, "Cu 3d": 0.11}}, "structure": {"cell": {"a": 3.925, "b": 4.938, "c": 8.529}, "sites": [["Y", "1a", 0, 0, 0], ["Y", "1g", 0, 0.5, 0.5], ["Ni", "1d", 0.5, 0, 0.5], ["Ni", "4v", 0.5, 0.2491, 0.2515], ["Cu", "1f", 0.5, 0.5, 0], ["Cu", "2q", 0, 0, 0.333], ["Cu", "2r", 0, 0.5, 0.1704]], "relaxed_in": "r²SCAN", "starting_structure": "a calculated one from the Materials Project"}, "ground_state": {"method": "r²SCAN", "program": "our DFT code", "energy_above_hull_meV_per_atom": 1, "magnetic_order": "none"}, "notes_on_the_results": {"notes": ["Within 1.5 eV of the Fermi level the density of states, per eV and atom and averaged over about 0.1 eV, is highest (2.24) at the lower end of that range. Within 1.5 eV of the Fermi level it is lowest (0.40) at +0.30 eV."]}, "run_times": {"this_property": ["Our DFT code, r²SCAN single point with density of states (12 atoms, 252 k-points, 1,768-point k-mesh for the density of states): 81 s on 16 vCPUs (Intel Xeon)."]}}